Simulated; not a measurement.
{"material": "amorphous Tm₂O₃ on monolayer WS₂", "family": "amorphous insulators on monolayer channels", "design": {"channel": "WS2", "host": "Tm", "guest": null, "share": 0.3, "nitrogen": 0}, "what": "one periodic stack of amorphous Tm₂O₃ and monolayer WS₂, with two interfaces", "formula": "Tm44W12H8O70S24", "method": "A stack is periodic, with one perfect trigonal prismatic sheet of 12 formula units between the two faces of a film of the insulator. The film was melted and quenched alone by the learned potential PET-MAD, with every mass set to 25 u, and four hydrogens on each face, which extra anions balance (two H₂O in an oxide). Restraints kept it within 21 Å, the anions apart, and each hydrogen on an anion near its face. That potential, with D3's dispersion, laid the sheet on the film and set the stack's height. Then r²SCAN+rVV10 relaxed its atoms for up to about eight steps at Γ, and r²SCAN at one other k-point lined up the sheet and the film's middle by the potentials at their atoms. The insulator's edges are medians over 6 cells of the glass alone, which PET-MAD quenched and r²SCAN relaxed. They are from PBE0 with 1/ε∞ of exact exchange, in one snapshot of PET-MAD's zero-point and 300 K vibrations. The sheet is cut from the 2H crystal, as r²SCAN+rVV10 relaxes that. Its edges are the free sheet's in HSE06, each moved as spin–orbit coupling moves r²SCAN's. The code is our DFT code, but for the crystal, the spin–orbit shifts and the glass's ε∞, which are VASP's.", "check_against_measurements": {"summary": "This method failed its check, against 20 barriers for holes by photoemission on MoS₂ and WS₂ of one or more layers. A change of insulator was 1.31 eV off (root mean square), where 0.5 was allowed and predicting no change gives 1.28. The values were 1.0 eV off, and the worst, one each of TiO₂ and ZnO, 2.5 eV. Three changes of channel on silica were 0.95 eV off, against 0.57. Six conduction edges by internal photoemission were from 0.4 eV too low to 1.4 eV too high. These figures are from before hydrogen was tethered to the anions in the melt. The channel's gap, which the barrier for electrons subtracts, is unchecked, as are the density, the permittivity and the bonds.", "properties": {}}, "known_limit": "Where our DFT code holds a lanthanide's 4f shell in the core, it uses pslibrary's PAW files with an added f projector. That projector was set by agreement with VASP, so a repeat in VASP isn't wholly independent.", "caveats": ["The barriers rest on the dipoles of the film's faces, which the potential and the assumed amount of hydrogen set, and the standard errors leave that out. The potential feels no long-range field, and nothing keeps a film unpolarised. So a stack's barriers are for the film's middle, between faces whose own can differ by 2 eV. An insulator that is grown on a sheet may meet it quite differently, and its screening of the sheet's gap isn't included.", "A stack has a gap if r²SCAN gives it over 0.3 eV at its one k-point. The others are averaged in, and the mean is unsound if they are the majority.", "The learned potential treated Tm as Lu. DFT has Tm with its 4f shell in the core, so the edges leave out any 4f levels.", "By our own rule, a cell is partly crystallised if its cations' strongest Bragg peak is over half a perfect crystal's. Glassy ones have 0.15 to 0.4 of it, and some lie between.", "The hybrid's gaps of these glasses can miss those of real films by about 2 eV either way. Silica's is 9.9 eV against a measured 8.9 (Afanas'ev and Stesmans, 2000).", "The quick quench leaves defects in some films, such as molecules of water, or silicon with under four anions."], "this_stack": {"electron_barrier_ev": 2.912, "hole_barrier_ev": 0.654, "r2scan_gap_at_one_k_point_ev": 1.56}, "mean_of_all_stacks": {"electron_barrier_ev": 2.866, "hole_barrier_ev": 0.7, "percent_with_a_gap": 100.0}, "partly_crystallised": false, "strongest_bragg_peak_of_the_cations": 0.292, "closest_pair_across_without_hydrogen": {"atoms": "S–O", "angstrom": 2.65}, "hydrogens_on_no_anion": 0, "oxygens_with_two_or_more_hydrogens": 0, "quench_ps": 13.8, "structure_from_learned_potential": {"lattice_angstrom": [[10.97, 0.0, 0.0], [-5.485, 9.5, 0.0], [0.0, 0.0, 23.711]], "sites_fractional": [["W", 0.1649, 0.6789, 0.0655], ["S", 0.8317, 0.3448, 0.0005], ["S", 0.8316, 0.3469, 0.1327], ["W", 0.3306, 0.011, 0.066], ["S", 0.997, 0.6796, 0.9995], ["S", 0.9987, 0.6796, 0.1315], ["W", 0.1641, 0.1772, 0.0667], ["S", 0.8309, 0.8476, 0.0026], ["S", 0.832, 0.845, 0.1323], ["W", 0.3317, 0.5132, 0.0668], ["S", 0.9961, 0.1771, 0.0019], ["S", 0.9981, 0.1779, 0.1334], ["W", 0.4971, 0.845, 0.0663], ["S", 0.165, 0.5103, 0.0004], ["S", 0.1644, 0.513, 0.1324], ["W", 0.4984, 0.3445, 0.0678], ["S", 0.1646, 0.0132, 0.9999], ["S", 0.1659, 0.0119, 0.1318], ["W", 0.6633, 0.6779, 0.0671], ["S", 0.3324, 0.3456, 0.0017], ["S", 0.3301, 0.3443, 0.1323], ["W", 0.8298, 0.0125, 0.0675], ["S", 0.4984, 0.6782, 0.0004], ["S", 0.4981, 0.6803, 0.1326], ["W", 0.6654, 0.1793, 0.0668], ["S", 0.3316, 0.8452, 0.9998], ["S", 0.3298, 0.8448, 0.132], ["W", 0.8319, 0.5118, 0.0658], ["S", 0.498, 0.179, 0.0016], ["S", 0.4973, 0.1771, 0.1328], ["W", 0.9997, 0.8468, 0.0662], ["S", 0.6617, 0.5095, 0.0017], ["S", 0.6675, 0.5126, 0.1321], ["W", 0.9975, 0.3455, 0.067], ["S", 0.6654, 0.0121, 0.0008], ["S", 0.6622, 0.012, 0.1324], ["O", 0.3608, 0.0613, 0.7788], ["O", 0.0043, 0.277, 0.5139], ["Tm", 0.3225, 0.4012, 0.251], ["O", 0.544, 0.5363, 0.2461], ["Tm", 0.934, 0.9929, 0.2394], ["Tm", 0.845, 0.9612, 0.7998], ["O", 0.6089, 0.4119, 0.3926], ["Tm", 0.2533, 0.8245, 0.796], ["O", 0.3278, 0.334, 0.3284], ["O", 0.1169, 0.7786, 0.491], ["Tm", 0.8247, 0.5135, 0.7658], ["O", 0.7839, 0.5933, 0.5544], ["Tm", 0.5383, 0.1996, 0.4124], ["Tm", 0.2036, 0.9116, 0.4201], ["O", 0.161, 0.2189, 0.8877], ["Tm", 0.4966, 0.8112, 0.4146], ["O", 0.5305, 0.8163, 0.5027], ["O", 0.2412, 0.3357, 0.4372], ["Tm", 0.848, 0.4479, 0.3563], ["O", 0.8654, 0.6431, 0.3772], ["Tm", 0.8761, 0.0545, 0.4846], ["O", 0.9313, 0.1931, 0.6478], ["O", 0.6164, 0.2722, 0.4971], ["O", 0.2494, 0.7632, 0.7053], ["O", 0.4685, 0.8914, 0.8208], ["Tm", 0.3963, 0.5115, 0.6356], ["O", 0.7945, 0.7527, 0.4694], ["O", 0.2288, 0.5993, 0.8079], ["Tm", 0.6293, 0.7076, 0.5342], ["Tm", 0.4389, 0.8084, 0.6608], ["Tm", 0.0899, 0.4069, 0.4349], ["O", 0.1839, 0.8859, 0.8689], ["Tm", 0.8274, 0.128, 0.3431], ["O", 0.0168, 0.1607, 0.2951], ["O", 0.3688, 0.8816, 0.59], ["Tm", 0.1039, 0.3621, 0.5923], ["O", 0.7343, 0.9564, 0.4038], ["O", 0.8273, 0.8902, 0.704], ["Tm", 0.1414, 0.5263, 0.7261], ["Tm", 0.6054, 0.4921, 0.8616], ["Tm", 0.2779, 0.0061, 0.6226], ["O", 0.2847, 0.2799, 0.7733], ["O", 0.0661, 0.0311, 0.4946], ["Tm", 0.0058, 0.8545, 0.7058], ["Tm", 0.1459, 0.1669, 0.3693], ["Tm", 0.2168, 0.3882, 0.8313], ["O", 0.5866, 0.7317, 0.6244], ["O", 0.3369, 0.5872, 0.2668], ["O", 0.7301, 0.0948, 0.5352], ["O", 0.6608, 0.2729, 0.7525], ["O", 0.4578, 0.8342, 0.3231], ["Tm", 0.9593, 0.7472, 0.8718], ["O", 0.9299, 0.4569, 0.7], ["Tm", 0.565, 0.1122, 0.8164], ["Tm", 0.74, 0.5288, 0.4635], ["O", 0.3179, 0.1401, 0.4181], ["Tm", 0.0144, 0.788, 0.3039], ["O", 0.5726, 0.6803, 0.3668], ["O", 0.7175, 0.983, 0.2621], ["O", 0.54, 0.4479, 0.6601], ["O", 0.8297, 0.645, 0.6935], ["O", 0.4362, 0.6451, 0.7193], ["Tm", 0.8053, 0.8018, 0.3827], ["Tm", 0.1911, 0.0702, 0.8345], ["O", 0.0139, 0.7334, 0.7808], ["O", 0.0861, 0.943, 0.2442], ["Tm", 0.824, 0.3175, 0.5279], ["O", 0.6136, 0.4889, 0.772], ["Tm", 0.467, 0.2834, 0.732], ["O", 0.5173, 0.2521, 0.871], ["O", 0.828, 0.9022, 0.5581], ["O", 0.0635, 0.7788, 0.6099], ["Tm", 0.2176, 0.6257, 0.3282], ["O", 0.7746, 0.1164, 0.8087], ["O", 0.1921, 0.7996, 0.346], ["Tm", 0.1804, 0.6986, 0.5596], ["Tm", 0.4448, 0.4686, 0.4007], ["O", 0.438, 0.9712, 0.4378], ["O", 0.8074, 0.8102, 0.2895], ["Tm", 0.9657, 0.8243, 0.533], ["Tm", 0.5743, 0.7383, 0.2809], ["O", 0.702, 0.2221, 0.3535], ["O", 0.8878, 0.4359, 0.4493], ["O", 0.3665, 0.1152, 0.547], ["O", 0.2845, 0.5938, 0.5914], ["O", 0.1257, 0.0473, 0.6569], ["O", 0.7425, 0.6857, 0.9045], ["O", 0.04, 0.9376, 0.374], ["Tm", 0.7573, 0.2309, 0.682], ["Tm", 0.7826, 0.9729, 0.6321], ["Tm", 0.1021, 0.1987, 0.7121], ["Tm", 0.8795, 0.5543, 0.6254], ["O", 0.9581, 0.9395, 0.8661], ["Tm", 0.4626, 0.6992, 0.8095], ["Tm", 0.5112, 0.0045, 0.524], ["O", 0.2003, 0.4044, 0.676], ["O", 0.0338, 0.4324, 0.3515], ["O", 0.0439, 0.3147, 0.7723], ["Tm", 0.6514, 0.6652, 0.7128], ["O", 0.6748, 0.7599, 0.7965], ["O", 0.7281, 0.3291, 0.6098], ["O", 0.9759, 0.1862, 0.4087], ["O", 0.2972, 0.3349, 0.5775], ["O", 0.4266, 0.525, 0.8595], ["O", 0.818, 0.5247, 0.8532], ["O", 0.4564, 0.1725, 0.6564], ["O", 0.0053, 0.4907, 0.5749], ["O", 0.5311, 0.5043, 0.4895], ["O", 0.9615, 0.5746, 0.2756], ["Tm", 0.2623, 0.2123, 0.5014], ["O", 0.6255, 0.0055, 0.6707], ["O", 0.2944, 0.6064, 0.4082], ["Tm", 0.5308, 0.316, 0.5867], ["O", 0.0492, 0.0198, 0.766], ["H", 0.9573, 0.5404, 0.2379], ["H", 0.6776, 0.0237, 0.2374], ["H", 0.4371, 0.9055, 0.3115], ["H", 0.6196, 0.5206, 0.2361], ["H", 0.5004, 0.2242, 0.9103], ["H", 0.0744, 0.1567, 0.9071], ["H", 0.7303, 0.7661, 0.905], ["H", 0.863, 0.2056, 0.8026]]}, "structure_after_r2scan": {"lattice_angstrom": [[10.97, 0.0, 0.0], [-5.485, 9.5, 0.0], [0.0, 0.0, 23.711]], "sites_fractional": [["W", 0.1443, 0.6991, 0.0654], ["S", 0.8099, 0.364, 0.9991], ["S", 0.8113, 0.3672, 0.132], ["W", 0.3087, 0.0307, 0.066], ["S", 0.978, 0.6994, 0.9986], ["S", 0.977, 0.6997, 0.1309], ["W", 0.143, 0.1979, 0.0646], ["S", 0.8085, 0.8665, 0.0008], ["S", 0.8113, 0.8651, 0.1315], ["W", 0.3104, 0.5327, 0.0666], ["S", 0.9753, 0.1981, 0.9994], ["S", 0.9778, 0.1989, 0.1324], ["W", 0.4764, 0.8651, 0.0664], ["S", 0.1447, 0.5317, 0.9994], ["S", 0.1427, 0.5328, 0.1321], ["W", 0.4767, 0.3646, 0.0675], ["S", 0.1447, 0.0327, 0.9982], ["S", 0.1433, 0.033, 0.131], ["W", 0.6428, 0.6971, 0.0662], ["S", 0.3119, 0.3667, 0.0003], ["S", 0.3075, 0.3631, 0.1322], ["W", 0.8096, 0.033, 0.0664], ["S", 0.4771, 0.6985, 0.9999], ["S", 0.4777, 0.6992, 0.133], ["W", 0.644, 0.199, 0.0665], ["S", 0.3114, 0.8657, 0.9993], ["S", 0.3087, 0.8644, 0.1326], ["W", 0.8103, 0.5318, 0.0646], ["S", 0.4762, 0.1982, 0.0015], ["S", 0.4758, 0.1967, 0.1331], ["W", 0.9784, 0.8669, 0.0647], ["S", 0.6393, 0.5282, 0.0003], ["S", 0.6469, 0.532, 0.1318], ["W", 0.977, 0.3658, 0.0657], ["S", 0.6428, 0.032, 0.9999], ["S", 0.6427, 0.0324, 0.1324], ["O", 0.3812, 0.0733, 0.784], ["O", 0.0076, 0.2593, 0.5146], ["Tm", 0.2827, 0.3657, 0.2572], ["O", 0.5161, 0.514, 0.2403], ["Tm", 0.9353, 0.9847, 0.2393], ["Tm", 0.8473, 0.9497, 0.8014], ["O", 0.6264, 0.4023, 0.394], ["Tm", 0.2661, 0.8298, 0.7961], ["O", 0.3444, 0.3229, 0.3298], ["O", 0.119, 0.7682, 0.4884], ["Tm", 0.8388, 0.5067, 0.7646], ["O", 0.7981, 0.5958, 0.5532], ["Tm", 0.542, 0.1839, 0.4116], ["Tm", 0.2056, 0.9038, 0.4189], ["O", 0.153, 0.2125, 0.8893], ["Tm", 0.4935, 0.7971, 0.4133], ["O", 0.5323, 0.7984, 0.501], ["O", 0.2523, 0.3344, 0.4362], ["Tm", 0.8453, 0.4348, 0.3559], ["O", 0.8727, 0.639, 0.3748], ["Tm", 0.8796, 0.0383, 0.484], ["O", 0.9312, 0.1836, 0.6511], ["O", 0.6151, 0.2319, 0.4972], ["O", 0.2692, 0.8262, 0.7033], ["O", 0.4829, 0.8968, 0.8225], ["Tm", 0.3971, 0.5071, 0.6336], ["O", 0.8049, 0.7548, 0.4672], ["O", 0.2413, 0.6078, 0.8025], ["Tm", 0.6421, 0.698, 0.5344], ["Tm", 0.4372, 0.8031, 0.6648], ["Tm", 0.0934, 0.3964, 0.4358], ["O", 0.1944, 0.89, 0.8707], ["Tm", 0.8429, 0.132, 0.3425], ["O", 0.0543, 0.1727, 0.2871], ["O", 0.3845, 0.8785, 0.588], ["Tm", 0.0935, 0.3512, 0.597], ["O", 0.7355, 0.9514, 0.4018], ["O", 0.8395, 0.8875, 0.7055], ["Tm", 0.1562, 0.5141, 0.7208], ["Tm", 0.6202, 0.5124, 0.8572], ["Tm", 0.3046, 0.001, 0.6331], ["O", 0.2898, 0.2741, 0.7779], ["O", 0.0738, 0.0218, 0.4888], ["Tm", 0.0232, 0.847, 0.7078], ["Tm", 0.1588, 0.161, 0.3721], ["Tm", 0.221, 0.3859, 0.8328], ["O", 0.5894, 0.7253, 0.6234], ["O", 0.3183, 0.5641, 0.2678], ["O", 0.7384, 0.0768, 0.5409], ["O", 0.6744, 0.2719, 0.7552], ["O", 0.4499, 0.8143, 0.3206], ["Tm", 0.971, 0.7492, 0.87], ["O", 0.9432, 0.4502, 0.6955], ["Tm", 0.5817, 0.1202, 0.8212], ["Tm", 0.764, 0.5357, 0.4621], ["O", 0.325, 0.1352, 0.4195], ["Tm", 0.0152, 0.7757, 0.3009], ["O", 0.5717, 0.6658, 0.3656], ["O", 0.727, 0.9812, 0.2625], ["O", 0.5388, 0.4395, 0.6574], ["O", 0.8426, 0.6395, 0.6922], ["O", 0.442, 0.6421, 0.7213], ["Tm", 0.8088, 0.7989, 0.3801], ["Tm", 0.2154, 0.0825, 0.8358], ["O", 0.027, 0.7276, 0.7818], ["O", 0.0714, 0.9127, 0.2332], ["Tm", 0.8296, 0.3015, 0.5251], ["O", 0.625, 0.4835, 0.7685], ["Tm", 0.4754, 0.2815, 0.7327], ["O", 0.5284, 0.2694, 0.8711], ["O", 0.8391, 0.8935, 0.559], ["O", 0.0803, 0.7743, 0.607], ["Tm", 0.2063, 0.6125, 0.3278], ["O", 0.7859, 0.1125, 0.8124], ["O", 0.199, 0.8013, 0.3416], ["Tm", 0.1961, 0.6975, 0.557], ["Tm", 0.4598, 0.4541, 0.4018], ["O", 0.4351, 0.9555, 0.4366], ["O", 0.8038, 0.799, 0.2867], ["Tm", 0.9816, 0.8238, 0.5341], ["Tm", 0.5636, 0.7181, 0.2801], ["O", 0.7042, 0.2092, 0.3505], ["O", 0.8879, 0.4228, 0.4466], ["O", 0.3664, 0.1234, 0.5556], ["O", 0.2574, 0.5989, 0.6254], ["O", 0.1525, 0.0477, 0.6639], ["O", 0.7574, 0.691, 0.9114], ["O", 0.0424, 0.9327, 0.367], ["Tm", 0.742, 0.2186, 0.6791], ["Tm", 0.7841, 0.9648, 0.6315], ["Tm", 0.0964, 0.1799, 0.7151], ["Tm", 0.8995, 0.5534, 0.6227], ["O", 0.9516, 0.9361, 0.8732], ["Tm", 0.4716, 0.7011, 0.8105], ["Tm", 0.5236, 0.9962, 0.5225], ["O", 0.212, 0.3761, 0.6774], ["O", 0.0256, 0.4041, 0.3508], ["O", 0.0554, 0.3176, 0.7721], ["Tm", 0.6606, 0.6582, 0.7109], ["O", 0.6832, 0.7386, 0.8002], ["O", 0.7471, 0.3319, 0.6043], ["O", 0.9846, 0.1738, 0.4083], ["O", 0.286, 0.3607, 0.5686], ["O", 0.4293, 0.5274, 0.8625], ["O", 0.8271, 0.528, 0.8524], ["O", 0.5009, 0.1758, 0.6586], ["O", 0.0174, 0.4879, 0.5643], ["O", 0.5478, 0.4893, 0.4913], ["O", 0.979, 0.5648, 0.2773], ["Tm", 0.2622, 0.2102, 0.5046], ["O", 0.6297, 0.9955, 0.6729], ["O", 0.2829, 0.6021, 0.4094], ["Tm", 0.549, 0.3143, 0.5853], ["O", 0.0577, 0.0056, 0.7725], ["H", 0.9769, 0.5216, 0.2417], ["H", 0.6781, 0.0257, 0.2465], ["H", 0.4132, 0.8766, 0.3137], ["H", 0.5867, 0.487, 0.2431], ["H", 0.5102, 0.248, 0.9108], ["H", 0.0614, 0.1282, 0.8961], ["H", 0.781, 0.7875, 0.9041], ["H", 0.8722, 0.2012, 0.8032]]}, "definitions": "The barrier for holes is the channel's valence edge less the insulator's, and that for electrons is the insulator's conduction edge less the channel's. By our own rule, the glass's valence edge passes over one filled level for every 20 anions, which in oxides usually puts it 0.2 to 0.7 eV under the highest, and with nitrogen can put it further. Its conduction edge passes over up to as many empty levels that are spread over fewer than ten atoms.", "run_times": ["r²SCAN and HSE06 on the channel in our DFT code, 2 runs (3 to 12 atoms): 22 to 28 s each on 16 vCPUs (AMD EPYC, Intel Xeon).", "melt, quench and vibrations of the glass with PET-MAD, 6 runs (100 atoms): 1,040 to 2,305 s each on 4 vCPUs (AMD EPYC, Intel Xeon).", "r²SCAN relaxation of the glass in our DFT code, 6 runs (100 atoms): 101 to 878 s each on 16 vCPUs (AMD EPYC, Intel Xeon).", "levels of the glass in our DFT code, once with HSE06 and twice with dielectric-dependent PBE0, 6 runs (100 atoms): 205 to 472 s each on 16 vCPUs (AMD EPYC, Intel Xeon).", "melt and quench of the film with PET-MAD, 16 runs (122 atoms): 722 to 2,474 s each on 4 vCPUs (AMD EPYC, Intel Xeon).", "relaxation of the sheet on the film with PET-MAD and D3, 16 runs (158 atoms): 423 to 664 s each on 4 vCPUs (AMD EPYC).", "r²SCAN+rVV10 relaxation of the stack in our DFT code, 16 runs (158 atoms): 76 to 179 s each on 16 vCPUs (AMD EPYC, Intel Xeon)."]}